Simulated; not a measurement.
{"subject": "A step of wet etching: the Al–N bond of Al(OH)₂(H₂O)–NH₂, attacked in water by Br₂, as an oxidant, with 3 further water molecules", "context": "The cluster is a free molecule that stands for one site of AlN, with no lattice to hold it. A metal starts with at most four neighbours here, fewer than it has in many solids, and so may react far more easily than its film. Its levels include its uptake of water, which is taken to be fast, so they aren't like for like with a nonmetal's. It can take up only the case's own few waters, which it shares with any second metal, so it may still have too few. The etchant is met in bromine water, and HBr with an oxidant. Clusters and etchants are crossed systematically, so this needn't be a workable etch, and one step's rate isn't a film's etch rate.", "cluster_smiles": "[OH][Al:1]([OH])(<-[OH2])[NH2:2]", "etchant_smiles": "[Br:3][Br:4]", "numbered_atoms": "1 is the centre, 2 leaves it, and 3 or an atom like it attacks, and parts from 4. Protons on N, O, S and halogens are free to move, so the names are of the starting forms.", "total_charge": 0, "method": {"search": "A learned potential (OrbMol-v2), with a correction for the solvent that we fitted to DFT, searched at random for the complexes, intermediates and saddles, with protons passing directly or by way of the other molecules. It kept only paths on which the named etchant breaks the named bond, though a water may bind the centre too, and which leave the cluster's other bonds whole. So an attack by another of the molecules, on another bond or on a capping group may be faster. Most of that search ran on a quicker network that we taught to copy the potential, which then refined the lowest. A second search tried more of the waters on each metal, and other ways of sharing them and their protons, at the minima and saddles of the likelier paths, and a third did so again at those that then seemed to decide the barrier. DFT converged those that seemed clearly lower, and ωB97M-V chose among them. B3LYP-D4 binds each of a metal's ligands about 10 kJ/mol more weakly than ωB97M-V. That, and its liking for H₃O⁺, were then allowed for in choosing those forms, the paths and the side wells. All structures are closed shells, so no path by way of radicals, or of the solid's own electrons and holes, was searched.", "structures_and_vibrations": "B3LYP-D4 in PySCF, in a C-PCM continuum of water with SMD's radii (but at least 2 Å for metals), then converged the lowest candidates, followed each saddle downhill to both its ends by relaxations in short steps, and gave the vibrations, by differences of its forces. Its basis is def2-SVP on H to F, and def2-TZVP on heavier atoms without the main groups' f functions, with diffuse functions on N, chalcogens and halogens. Every structure, vibration and energy here is from DFT or beyond. ", "energies": "Final energies are single points by PySCF, in the def2-TZVPD basis with density fitting, in SMD's continuum of water at 25 °C, with SMD18's radii for Br and I and at least 2 Å for each metal. Elements past Kr have def2's scalar-relativistic core potentials, and there is no other relativity, no spin–orbit coupling and no counterpoise correction. The second continuum is C-PCM, with 1.2 times the van der Waals radii (1.32 Å for H, and at least 2.4 Å for metals) and no surface tensions. The values in a vacuum are on the same structures. There most ions with two or more negative charges don't bind their last electrons, which only the basis holds in. CCSD(T) is a composite estimate of its basis limit in a vacuum, with ωB97M-V's solvation energy added: Hartree–Fock in quadruple zeta, MP2's correlation extrapolated from triple and quadruple zeta (both by PySCF), and Psi4's DLPNO-CCSD(T) less its local MP2 in triple zeta, with its normal cut-offs, but for a tight one on pairs and looser ones on triples. The bases are jun-cc-pV(n+d)Z for H, B to F and Al to Cl, cc-pwCVnZ for the d block, and aug-cc-pwCVnZ less its highest diffuse shell for the heavier p block, with core potentials from Cu on. The d block's outer cores and the heavier p block's d shells are correlated, and other cores are frozen. On 14 small reactions of ours, the local approximation was 0.014 eV (0.6% of their mean size) from canonical CCSD(T) on average, and at most 0.04 eV (3%), and bound every complex a little too weakly.", "charges_and_bond_orders": "Charges, Wiberg's bond orders (both in intrinsic atomic orbitals) and frontier levels are ωB97M-V's in SMD. Atoms are numbered by their lines in that point's own structure, and angles are in degrees.", "free_energies": "A free energy adds to each method's energy the zero-point and thermal terms of a rigid rotor and harmonic oscillator, with Grimme's free-rotor entropy for soft modes, at 1 mol/L. Each state is the lowest arrangement that was found for it, with no symmetry number or entropy of conformers, so values are for one bond. Changes of conformer and of hydrogen bonds, the moves of protons away from an intermediate's centre or within the reactants' and products' complexes, and a metal's uptake of water are all taken to be fast.", "barriers_and_rates": "The barrier is the largest rise in free energy along the path, from the separate reactants, their complex, or any intermediate that is reached before that rise's top. B3LYP-D4, with estimated thermal terms, judges which minima off the path are so reached. But where such a minimum seemed deep enough to raise the barrier, and its way in lay within about 30 kJ/mol of that top, ωB97M-V at 25 °C settles it for all methods. Every method's barrier is along the path that is lowest by ωB97M-V, which needn't be its own lowest. Rates are Eyring's, with no tunnelling or recrossing. The continuum is that of pure water at 25 °C at every temperature, which is a rough stand-in for a hot or concentrated bath, and its own entropy is counted in the energy. Bringing molecules together costs a gas's entropy here, so a barrier from the separate reactants probably grows too fast with temperature, by roughly 15 kJ/mol in 100 K, and these rates give no reliable activation energy."}, "known_errors": "These calculations missed their check against measurements, in every method. On 31 measured rates of molecules in water, ωB97M-V's barriers are 13 kJ/mol (17%) off on average, which is over a hundredfold in rate. It orders 49 of 53 clearly different pairs of molecules' rates rightly, but its differences are about as far off as the measured ones are large. Against 19 etch rates of Si, Ge and their compounds, each taken as one site's barrier, it's 27 kJ/mol (30%) off, and orders only 16 of 21 clear pairs rightly, so it doesn't predict selectivities. Its 22 activation energies are 30 kJ/mol (51%) too low on average. No molecule tested an oxidation, fluoride's attack on Si, or any bond of Si or Ge but Si–O, and nothing tested HfO₂, ZrO₂, a low-k film or any III–V compound but AlN. For metals, ωB97M-V's barriers are 15 kJ/mol (29%) too low on average for eight exchanges on dissolved Al and Ga. Against nine etch rates of metals' oxides they are 44 (54%) too low, and order only 8 of 14 clear pairs rightly. The products' complex is the lowest oxidised form that was found, which may lie further steps beyond the last saddle. In our own tests, three new searches in place of the one, with an earlier and less thorough way of following them up, moved 102 barriers by 4 kJ/mol (6%) on average, 13 of them by over 10, and by at most 26. Converging and vibrating the structures again in a triple-zeta basis on every atom moved 21 smaller cases' barriers by 1.2 kJ/mol (1.4%) on average, and by at most 4. The forces leave out the grid's response. Adding it, on a finer grid, moved 34 structures' free energies by 0.3 kJ/mol on average (0.4% of a typical barrier), and by at most 3.", "separate_reactants": {"about": "The zero of every level is the cluster alone at 1 mol/L, and the etchant together with its waters at 1 mol/L, each in the continuum. The cluster's form has NH₃(Al) and OH(Al) in place of the named form's NH₂(Al) and OH₂(Al), since none was found that is clearly lower by ωB97M-V. Its metal has taken up no more water there, so the other levels include any that it then binds.", "cluster": {"centre": "Al2", "centre's_charge": 1.56, "centre's_neighbours": [{"atoms": "Al2–N1", "group": "NH₃, which leaves", "length_ang": 1.962, "bond_order": 0.38, "charge": -0.83, "hydrogen_bonds_accepted": 0}, {"atoms": "Al2–O3", "group": "OH", "length_ang": 1.749, "bond_order": 0.64, "charge": -1.0, "hydrogen_bonds_accepted": 0, "angle_from_the_leaving_atom": 107}, {"atoms": "Al2–O4", "group": "OH", "length_ang": 1.744, "bond_order": 0.64, "charge": -1.0, "hydrogen_bonds_accepted": 0, "angle_from_the_leaving_atom": 100}, {"atoms": "Al2–O5", "group": "OH", "length_ang": 1.749, "bond_order": 0.64, "charge": -1.0, "hydrogen_bonds_accepted": 0, "angle_from_the_leaving_atom": 106}], "highest_filled_eV": -10.86, "lowest_empty_eV": 0.547}, "etchant_with_its_waters": {"molecules": "Br₂ + 3 H₂O", "highest_filled_eV": -10.141}}, "mechanism": "oxidation in several steps", "lowest_path_found": [{"point": "the reactants' complex", "molecules": "AlH₈NO₄ + Br₂ + 2 H₂O", "free_energy_at_25_C_kJ_per_mol": {"ωB97M-V": 22.3, "PBE0-D3(BJ)": 21.6, "r²SCAN-D4": 12.7, "LC-ωPBE-D3(BJ)": 24.2, "ωB97M-V in C-PCM": 18.7}, "energy_without_thermal_terms_by_ωB97M-V_kJ_per_mol": -51.9, "centre": "Al2", "centre's_charge": 1.46, "centre's_neighbours": [{"atoms": "Al2–N5", "group": "NH₃, which leaves", "length_ang": 2.042, "bond_order": 0.35, "charge": -0.8, "hydrogen_bonds_accepted": 0}, {"atoms": "Al2–O1", "group": "OH", "length_ang": 1.789, "bond_order": 0.55, "charge": -0.94, "hydrogen_bonds_accepted": 1, "angle_from_the_leaving_atom": 94}, {"atoms": "Al2–O3", "group": "OH", "length_ang": 1.775, "bond_order": 0.6, "charge": -1.0, "hydrogen_bonds_accepted": 0, "angle_from_the_leaving_atom": 90}, {"atoms": "Al2–O4", "group": "OH", "length_ang": 1.778, "bond_order": 0.6, "charge": -1.0, "hydrogen_bonds_accepted": 0, "angle_from_the_leaving_atom": 90}, {"atoms": "Al2–O8", "group": "OH₂", "length_ang": 2.078, "bond_order": 0.29, "charge": -0.69, "hydrogen_bonds_accepted": 0, "angle_from_the_leaving_atom": 179}], "imaginary_modes_counted_as_real_per_cm": ["28i"]}, {"point": "saddle 1", "what": "Between the two ends of its descents, N5–Br6 forms.", "unstable_mode_per_cm": "52i", "that_mode_mostly_changes": ["N5–Br6"], "free_energy_at_25_C_kJ_per_mol": {"ωB97M-V": 99.3, "PBE0-D3(BJ)": 91.7, "r²SCAN-D4": 93.7, "LC-ωPBE-D3(BJ)": 99.1, "ωB97M-V in C-PCM": 91.3}, "energy_without_thermal_terms_by_ωB97M-V_kJ_per_mol": 35.1, "centre": "Al2", "centre's_charge": 1.52, "centre's_neighbours": [{"atoms": "Al2–N5", "group": "NH₂, which leaves", "length_ang": 1.836, "bond_order": 0.63, "charge": -1.08, "hydrogen_bonds_accepted": 1}, {"atoms": "Al2–O1", "group": "OH", "length_ang": 1.746, "bond_order": 0.66, "charge": -0.99, "hydrogen_bonds_accepted": 0, "angle_from_the_leaving_atom": 113}, {"atoms": "Al2–O3", "group": "OH", "length_ang": 1.762, "bond_order": 0.6, "charge": -0.94, "hydrogen_bonds_accepted": 1, "angle_from_the_leaving_atom": 113}, {"atoms": "Al2–O4", "group": "OH₂", "length_ang": 1.855, "bond_order": 0.4, "charge": -0.75, "hydrogen_bonds_accepted": 0, "angle_from_the_leaving_atom": 105}], "other_changing_bonds": [{"atoms": "N5–Br6", "length_ang": 3.379, "bond_order": 0}]}, {"point": "intermediate 1", "what": "an intermediate with the bond whole, and no new group other than water on the metal", "molecules": "AlH₈NO₄Br₂ + 2 H₂O", "free_energy_at_25_C_kJ_per_mol": {"ωB97M-V": 32.4, "PBE0-D3(BJ)": 21.2, "r²SCAN-D4": 9.0, "LC-ωPBE-D3(BJ)": 38.5, "ωB97M-V in C-PCM": 23.4}, "energy_without_thermal_terms_by_ωB97M-V_kJ_per_mol": -50.2, "centre": "Al2", "centre's_charge": 1.49, "centre's_neighbours": [{"atoms": "Al2–N5", "group": "NH₂(Br), which leaves", "length_ang": 1.958, "bond_order": 0.4, "charge": -0.8, "hydrogen_bonds_accepted": 0}, {"atoms": "Al2–O1", "group": "OH", "length_ang": 1.766, "bond_order": 0.6, "charge": -0.94, "hydrogen_bonds_accepted": 1, "angle_from_the_leaving_atom": 117}, {"atoms": "Al2–O3", "group": "OH", "length_ang": 1.754, "bond_order": 0.65, "charge": -0.99, "hydrogen_bonds_accepted": 0, "angle_from_the_leaving_atom": 114}, {"atoms": "Al2–O4", "group": "OH₂", "length_ang": 1.929, "bond_order": 0.36, "charge": -0.73, "hydrogen_bonds_accepted": 0, "angle_from_the_leaving_atom": 91}, {"atoms": "Al2–O10", "group": "OH₂", "length_ang": 2.04, "bond_order": 0.31, "charge": -0.69, "hydrogen_bonds_accepted": 0, "angle_from_the_leaving_atom": 88}]}, {"point": "held point 1", "what": "No lower saddle was found for this part, in which Br6–Br7 breaks. In its place this is the structure relaxed with Br6–Br7 held apart, from which DFT falls to the bonded side when it's let go.", "force_left_on_that_bond_eV_per_ang": 0.09, "free_energy_at_25_C_kJ_per_mol": {"ωB97M-V": 32.8, "PBE0-D3(BJ)": 45.6, "r²SCAN-D4": 37.0, "LC-ωPBE-D3(BJ)": 36.7, "ωB97M-V in C-PCM": 15.7}, "energy_without_thermal_terms_by_ωB97M-V_kJ_per_mol": -50.8, "centre": "Al2", "centre's_charge": 1.46, "centre's_neighbours": [{"atoms": "Al2–N5", "group": "NH₂(Br), which leaves", "length_ang": 2.108, "bond_order": 0.31, "charge": -0.68, "hydrogen_bonds_accepted": 0}, {"atoms": "Al2–O1", "group": "OH", "length_ang": 1.795, "bond_order": 0.56, "charge": -1.01, "hydrogen_bonds_accepted": 0, "angle_from_the_leaving_atom": 89}, {"atoms": "Al2–O3", "group": "OH₂", "length_ang": 1.953, "bond_order": 0.36, "charge": -0.71, "hydrogen_bonds_accepted": 0, "angle_from_the_leaving_atom": 91}, {"atoms": "Al2–O4", "group": "OH", "length_ang": 1.807, "bond_order": 0.53, "charge": -0.96, "hydrogen_bonds_accepted": 1, "angle_from_the_leaving_atom": 94}, {"atoms": "Al2–O9", "group": "OH₂", "length_ang": 1.998, "bond_order": 0.31, "charge": -0.69, "hydrogen_bonds_accepted": 0, "angle_from_the_leaving_atom": 178}, {"atoms": "Al2–O10", "group": "OH₂", "length_ang": 1.997, "bond_order": 0.32, "charge": -0.69, "hydrogen_bonds_accepted": 0, "angle_from_the_leaving_atom": 87}], "other_changing_bonds": [{"atoms": "Br6–Br7", "length_ang": 3.997, "bond_order": 0}]}, {"point": "intermediate 2", "what": "an intermediate with the bond whole, and no new group other than water on the metal, after the oxidant has split", "molecules": "AlH₈NO₄Br⁺ + Br⁻ + 2 H₂O", "free_energy_at_25_C_kJ_per_mol": {"ωB97M-V": 12.3, "PBE0-D3(BJ)": 12.4, "r²SCAN-D4": 9.3, "LC-ωPBE-D3(BJ)": 11.6, "ωB97M-V in C-PCM": 3.6}, "energy_without_thermal_terms_by_ωB97M-V_kJ_per_mol": -72.2, "centre": "Al2", "centre's_charge": 1.49, "centre's_neighbours": [{"atoms": "Al2–N5", "group": "NH₂(Br), which leaves", "length_ang": 2.109, "bond_order": 0.32, "charge": -0.68, "hydrogen_bonds_accepted": 0}, {"atoms": "Al2–O1", "group": "OH₂", "length_ang": 1.893, "bond_order": 0.38, "charge": -0.71, "hydrogen_bonds_accepted": 0, "angle_from_the_leaving_atom": 83}, {"atoms": "Al2–O4", "group": "OH", "length_ang": 1.766, "bond_order": 0.58, "charge": -0.94, "hydrogen_bonds_accepted": 1, "angle_from_the_leaving_atom": 89}, {"atoms": "Al2–O9", "group": "OH", "length_ang": 1.744, "bond_order": 0.66, "charge": -0.98, "hydrogen_bonds_accepted": 0, "angle_from_the_leaving_atom": 96}, {"atoms": "Al2–O10", "group": "OH₂", "length_ang": 1.924, "bond_order": 0.37, "charge": -0.73, "hydrogen_bonds_accepted": 0, "angle_from_the_leaving_atom": 168}]}, {"point": "saddle 2", "what": "Between the two ends of its descents, Al2–N5 breaks.", "unstable_mode_per_cm": "93i", "that_mode_mostly_changes": ["Al2–N5"], "free_energy_at_25_C_kJ_per_mol": {"ωB97M-V": 29.2, "PBE0-D3(BJ)": 27.5, "r²SCAN-D4": 28.9, "LC-ωPBE-D3(BJ)": 31.6, "ωB97M-V in C-PCM": 23.0}, "energy_without_thermal_terms_by_ωB97M-V_kJ_per_mol": -33.7, "centre": "Al2", "centre's_charge": 1.56, "centre's_neighbours": [{"atoms": "Al2–N5", "group": "NH₂(Br), which leaves", "length_ang": 3.113, "bond_order": 0.08, "charge": -0.69, "hydrogen_bonds_accepted": 0}, {"atoms": "Al2–O1", "group": "OH", "length_ang": 1.732, "bond_order": 0.66, "charge": -0.99, "hydrogen_bonds_accepted": 0, "angle_from_the_leaving_atom": 73}, {"atoms": "Al2–O3", "group": "OH₂", "length_ang": 1.824, "bond_order": 0.43, "charge": -0.74, "hydrogen_bonds_accepted": 0, "angle_from_the_leaving_atom": 79}, {"atoms": "Al2–O4", "group": "OH", "length_ang": 1.728, "bond_order": 0.67, "charge": -0.98, "hydrogen_bonds_accepted": 0, "angle_from_the_leaving_atom": 81}, {"atoms": "Al2–O10", "group": "OH₂", "length_ang": 1.837, "bond_order": 0.42, "charge": -0.74, "hydrogen_bonds_accepted": 0, "angle_from_the_leaving_atom": 174}], "other_imaginary_modes_counted_as_real_per_cm": ["121i"]}, {"point": "the products' complex", "molecules": "AlH₅O₄ + H₃NBr⁺ + Br⁻ + 2 H₂O", "free_energy_at_25_C_kJ_per_mol": {"ωB97M-V": 11.4, "PBE0-D3(BJ)": 0.5, "r²SCAN-D4": 3.4, "LC-ωPBE-D3(BJ)": 7.2, "ωB97M-V in C-PCM": -3.6}, "energy_without_thermal_terms_by_ωB97M-V_kJ_per_mol": -62.2, "centre": "Al2", "centre's_charge": 1.58, "centre's_neighbours": [{"atoms": "Al2–N5", "group": "NH₃(Br), which leaves", "length_ang": 3.712, "bond_order": 0, "charge": -0.54, "hydrogen_bonds_accepted": 0}, {"atoms": "Al2–O1", "group": "OH", "length_ang": 1.736, "bond_order": 0.68, "charge": -0.98, "hydrogen_bonds_accepted": 0}, {"atoms": "Al2–O3", "group": "OH", "length_ang": 1.763, "bond_order": 0.57, "charge": -0.92, "hydrogen_bonds_accepted": 1}, {"atoms": "Al2–O4", "group": "OH", "length_ang": 1.753, "bond_order": 0.6, "charge": -0.94, "hydrogen_bonds_accepted": 1}, {"atoms": "Al2–O8", "group": "OH₂", "length_ang": 1.849, "bond_order": 0.41, "charge": -0.74, "hydrogen_bonds_accepted": 0}]}], "barrier": {"at_25_C_kJ_per_mol": {"ωB97M-V": 99.3, "PBE0-D3(BJ)": 91.7, "r²SCAN-D4": 93.7, "LC-ωPBE-D3(BJ)": 99.1, "ωB97M-V in C-PCM": 91.3}, "range_over_the_methods_kJ_per_mol": 8.0, "that_range_as_percent_of_ωB97M-V's_barrier": 8, "by_ωB97M-V_it_runs": "from the separate reactants to saddle 1", "its_parts_by_ωB97M-V_kJ_per_mol": {"energy_in_a_vacuum": -65.2, "the_continuum": 100.3, "zero_point_energy": 4.5, "thermal_enthalpy": -5.2, "minus_T_times_entropy": 64.9}, "the_same_rise_by_the_structures'_B3LYP-D4_kJ_per_mol": 92.6}, "rates": [{"celsius": 25, "barrier_by_ωB97M-V_kJ_per_mol": 99.3, "log10_of_the_rate_per_second_with_1_mol_per_L_of_etchant": {"ωB97M-V": -4.6, "PBE0-D3(BJ)": -3.3, "r²SCAN-D4": -3.6, "LC-ωPBE-D3(BJ)": -4.6, "ωB97M-V in C-PCM": -3.2}}, {"celsius": 80, "barrier_by_ωB97M-V_kJ_per_mol": 111.6, "log10_of_the_rate_per_second_with_1_mol_per_L_of_etchant": {"ωB97M-V": -3.6, "PBE0-D3(BJ)": -2.5, "r²SCAN-D4": -2.8, "LC-ωPBE-D3(BJ)": -3.6, "ωB97M-V in C-PCM": -2.4}}], "net_reaction": {"about": "That bond's reaction with the neutral reagent, between separate molecules in the continuum with no explicit water, each at 1 mol/L but for water, which is pure. The form of [NH2][Al]([OH])([OH])<-[OH2] that is used has NH₃(Al) and OH(Al) in place of the named form's NH₂(Al) and OH₂(Al), since none was found that is clearly lower by ωB97M-V. The path's own products may differ from these, as by taking up water. Against eight measured equilibria, ωB97M-V's net reactions are 28 kJ/mol (109%) too favourable for the four in which HF replaces a borate's OH, and 6 (47%) off on average for the rest.", "smiles": "BrBr + [NH2][Al]([OH])([OH])<-[OH2] >> NBr + [OH][Al]([OH])(<-[OH2])[Br]", "free_energy_at_25_C_kJ_per_mol": {"ωB97M-V": 34.6, "PBE0-D3(BJ)": 35.2, "r²SCAN-D4": 34.9, "LC-ωPBE-D3(BJ)": 35.7, "CCSD(T)": 38.4, "ωB97M-V in C-PCM": 37.9}, "energy_without_thermal_terms_by_ωB97M-V_kJ_per_mol": 39.6}, "other_saddles_or_held_points": {"about": "These are the structures' own B3LYP-D4 energies, with no thermal terms, above the reactants' complex. None is on the paths above.", "list": [{"between": ["intermediate 1", "a side reaction's product"], "is_a_saddle": true, "energy_kJ_per_mol": 80.0, "changing_bonds_ang": ["O–Br 3.36", "O–H 1.05", "N–Br 3.35", "O–H 1.48"]}]}, "starts_in_the_search": 25608, "doubts": ["Some of these results are doubtful; see the notes after them."], "series": ["Al(OH)₂(H₂O) bound to an element of group V, in which what changes is the group that leaves", "M(OH)₂(H₂O)–NH₂, in which what changes is the element M", "Al(OH)₂(H₂O)–NH₂ with each etchant"], "structures_ang": {"the separate cluster": ["N 0.044 1.332 0.649", "Al 0.070 -0.486 -0.088", "O 0.920 -0.395 -1.613", "O 0.984 -1.314 1.146", "O -1.597 -1.011 -0.168", "H -0.471 1.987 0.052", "H -0.399 1.371 1.574", "H 0.423 -0.130 -2.399", "H 1.140 -2.263 1.052", "H 0.987 1.721 0.762", "H -2.101 -0.812 -0.968"], "the reactants' complex": ["O 0.605 -0.516 -1.017", "Al -0.380 -1.149 0.335", "O -2.114 -1.463 0.113", "O 0.385 -1.360 1.926", "N 0.013 -3.105 -0.104", "Br -1.967 2.243 -1.140", "Br -3.010 3.542 -2.827", "O -0.817 0.835 0.773", "O 1.211 2.420 1.173", "O 2.028 1.696 -1.281", "H 1.026 -1.175 -1.585", "H -2.735 -0.735 0.236", "H 0.412 -0.589 2.505", "H -0.306 -3.381 -1.037", "H 1.010 -3.335 -0.057", "H -0.457 -3.730 0.556", "H -1.435 0.924 1.519", "H -0.027 1.432 0.998", "H 1.848 2.087 1.824", "H 1.627 2.252 0.284", "H 1.618 2.243 -1.967", "H 1.465 0.866 -1.227"], "saddle 1": ["O -1.103 -2.829 -0.841", "Al -0.146 -1.460 -0.332", "O 1.559 -1.460 -0.775", "O -0.796 -0.011 -1.290", "N -0.416 -1.020 1.429", "Br -3.319 0.607 0.839", "Br -5.603 1.075 1.097", "O 0.399 2.149 -0.793", "O 2.778 0.891 -1.267", "O -0.069 1.700 1.839", "H -1.060 -3.112 -1.764", "H 2.131 -2.146 -0.404", "H -1.072 -0.105 -2.216", "H -0.342 0.921 -1.155", "H -1.256 -1.387 1.880", "H 0.361 -1.259 2.049", "H 0.284 2.112 0.194", "H 1.326 1.834 -0.949", "H 2.391 -0.005 -1.063", "H 3.467 1.030 -0.601", "H -0.228 0.711 1.717", "H 0.714 1.763 2.407"], "intermediate 1": ["O 0.076 -1.280 -0.786", "Al 1.108 -0.547 0.446", "O 2.841 -0.689 0.668", "O 1.364 0.988 -0.695", "N 0.234 0.560 1.804", "Br -1.741 0.835 1.323", "Br -4.365 1.049 0.356", "O -2.060 -0.147 -2.029", "O -0.461 2.019 -2.228", "O 0.787 -2.170 1.638", "H -0.183 -2.201 -0.651", "H 3.177 -1.392 1.238", "H 1.958 1.697 -0.405", "H 0.661 1.400 -1.301", "H 0.231 0.169 2.752", "H 0.620 1.506 1.878", "H -1.332 -0.592 -1.517", "H -2.743 0.089 -1.372", "H -0.153 2.131 -3.141", "H -1.128 1.281 -2.260", "H -0.117 -2.499 1.777", "H 1.227 -2.208 2.505"], "held point 1": ["O -1.037 1.736 1.429", "Al 0.078 0.662 0.520", "O -1.037 -0.924 0.759", "O 1.320 -0.335 -0.335", "N -0.950 1.175 -1.248", "Br -0.590 -4.017 -3.454", "Br -1.146 -0.146 -2.627", "O 0.282 -2.801 -0.487", "O 1.058 0.252 2.212", "O 1.199 2.288 0.228", "H -1.937 1.416 1.569", "H -2.005 -0.883 0.781", "H 2.165 2.184 0.201", "H 0.830 -1.980 -0.610", "H -0.511 1.984 -1.704", "H -1.905 1.469 -1.017", "H 1.726 0.037 -1.128", "H 0.016 -3.102 -1.387", "H 1.644 -0.523 2.204", "H 0.536 0.204 3.030", "H 1.010 3.064 0.780", "H -0.747 -1.761 0.285"], "intermediate 2": ["O -0.377 1.378 -0.139", "Al -0.541 -0.131 0.992", "O 1.643 -0.955 -1.815", "O 0.113 -1.633 0.334", "N -2.313 -0.444 -0.110", "Br -3.757 0.795 0.122", "Br -1.080 0.667 -3.116", "O 3.020 0.594 -0.063", "O -1.319 0.036 2.544", "O 1.146 0.437 1.722", "H -0.555 1.288 -1.125", "H 0.994 -0.464 -2.357", "H -0.478 -2.348 0.063", "H 1.459 -0.020 2.518", "H -2.116 -0.421 -1.129", "H 0.366 1.997 -0.030", "H 3.146 1.501 -0.381", "H 2.579 0.105 -0.809", "H -2.236 -0.234 2.670", "H 1.096 -1.292 -1.057", "H 1.929 0.513 1.076", "H -2.717 -1.368 0.090"], "saddle 2": ["O 1.312 -1.635 0.941", "Al 1.105 -0.275 -0.111", "O -0.476 0.609 0.102", "O 1.486 -0.337 -1.794", "N -0.942 -2.440 -1.012", "Br -1.638 1.436 2.928", "Br -0.508 -3.185 -2.724", "O -2.377 0.178 -1.621", "O 1.438 2.490 2.501", "O 2.205 1.030 0.570", "H 0.758 -2.389 0.687", "H -1.233 0.504 -0.561", "H -1.437 -3.195 -0.525", "H -2.235 0.604 -2.482", "H 1.338 -1.151 -2.293", "H -1.648 -1.723 -1.227", "H -3.266 0.452 -1.342", "H -0.859 0.839 1.001", "H 1.414 3.431 2.261", "H 0.498 2.247 2.695", "H 3.158 0.867 0.654", "H 1.907 1.643 1.350"], "the products' complex": ["O -0.872 0.640 -3.460", "Al -0.384 0.546 -1.797", "O -1.612 0.923 -0.589", "O 1.036 1.426 -1.267", "N -0.824 0.470 1.888", "Br -1.212 -2.678 2.592", "Br -1.528 1.710 3.141", "O 0.085 -1.236 -1.649", "O 1.247 -1.982 0.478", "O 1.812 0.627 1.158", "H -1.308 1.442 -3.776", "H -2.521 0.639 -0.760", "H -1.238 0.658 0.904", "H 1.781 1.486 -1.881", "H -1.038 -0.515 2.201", "H 0.220 0.595 1.814", "H 0.546 -1.578 -0.781", "H -0.524 -1.922 -1.967", "H 1.596 -1.128 0.828", "H 0.560 -2.262 1.127", "H 2.547 1.127 1.543", "H 1.630 1.009 0.252"]}, "notes_on_the_results": {"doubts": ["For saddle 2: a further imaginary mode of 121i cm⁻¹ remained, though it was pushed along that mode and relaxed again."]}, "run_times": ["search by a learned potential (OrbMol-v2) plus a model of solvation, 10 runs (11 to 22 atoms): 48 to 1,510 s each on 16 vCPUs (AMD EPYC, Intel Xeon).", "convergence of saddles, with the descents to their ends, by B3LYP-D4 in C-PCM water, in PySCF, 20 runs (22 atoms): 49 to 867 s each on 8 vCPUs (AMD EPYC, Intel Xeon).", "relaxation of the lowest candidates by B3LYP-D4 in C-PCM water, in PySCF, 9 runs (22 atoms): 57 to 558 s each on 8 vCPUs (AMD EPYC, Intel Xeon).", "vibrations by B3LYP-D4 in C-PCM water, in PySCF, 9 runs (22 atoms): 755 to 1,042 s each on 16 vCPUs (AMD EPYC, Intel Xeon).", "def2-TZVPD single points in PySCF, in four functionals in SMD water, and in ωB97M-V also in C-PCM and a vacuum, 17 runs (2 to 22 atoms): 29 to 1,119 s each on 4 vCPUs (AMD EPYC, Intel Xeon).", "relaxation of the lowest candidates by B3LYP-D4 in C-PCM water, in PySCF, 5 runs (2 to 11 atoms): 14 to 268 s each on 4 vCPUs (AMD EPYC).", "vibrations by B3LYP-D4 in C-PCM water, in PySCF, 5 runs (2 to 11 atoms): 10 to 253 s each on 4 vCPUs (AMD EPYC, Intel Xeon).", "search by a learned potential (OrbMol-v2) plus a model of solvation, 3 runs (2 to 9 atoms): 14 to 210 s each on 4 vCPUs (AMD EPYC, Intel Xeon)."]}